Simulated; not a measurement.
{"formula": "La2PdScO6", "space_group": "C2/m", "property": "lattice thermal conductivity", "of": {"temperature_K": 300}, "method": {"name": "harmonic phonons by finite displacements in r²SCAN", "program": "Our DFT code for the forces and phonopy 4.13 for the interpolation, with our own scripts for the force constants and sums", "known_error": "In our tests of r²SCAN, 11 of 136 crystals with a measured structure had an imaginary mode, and in 7 crystals whose lowest mode was at 20i to 73i cm⁻¹, VASP's lay within 9 cm⁻¹ of it."}, "notes": ["Its magnetic state has less symmetry than its space group, as has any distortion that comes with it, which can split modes, and where it makes two kinds of one named point, the softer is listed.", "Wavevectors q are in the reciprocal axes of the conventional cell.", "The remaining notes are on the crystal's structure and ground state.", "r²SCAN can choose the wrong magnetic order, or give one to a crystal that really has none."], "caution": "Some of these results are doubtful; see the notes after them.", "values": {"conductivity_W_per_m_K": null}, "structure": {"cell": {"a": 10.051, "b": 5.572, "c": 5.657, "beta": 123.13}, "sites": [["La", "4i", 0.2538, 0, 0.7693], ["Pd", "2a", 0, 0, 0], ["Sc", "2d", 0, 0.5, 0.5], ["O", "4i", 0.263, 0, 0.3677], ["O", "8j", 0.0613, 0.2477, 0.8151]], "relaxed_in": "r²SCAN", "starting_structure": "a calculated one from the Alexandria database"}, "ground_state": {"method": "r²SCAN", "program": "our DFT code", "energy_above_hull_meV_per_atom": 66, "magnetic_order": "antiferromagnetic"}, "notes_on_the_results": {"notes": ["No conductivity was calculated, since the Boltzmann equation needs every phonon to be real.", "There are imaginary modes at 1 of the 8 wavevectors that were calculated. The lowest calculated mode is 79i cm⁻¹ at the zone-boundary point q = (1, 0, 0). It has 55% of its kinetic energy on La and 45% on O, and moves the atoms mostly along b. O moves furthest. So the crystal would distort at 0 K, unless zero-point motion prevents it. Heat can make such a structure stable, which harmonic phonons can't show.", "The remaining notes are on the crystal's structure and ground state.", "Without a U, the gap in r²SCAN of a compound with moments on an open d shell can be several times too narrow."]}, "run_times": {"this_property": ["Our DFT code, r²SCAN single point, 151 runs (spin-polarised): from 17 s (20 atoms, 96 k-points) to 3.2 min (40 atoms, 48 k-points) on 16 vCPUs, summing to 2.3 h.", "Our DFT code, PBEsol+U single point, 4 runs (20 atoms, spin-polarised): from 16 s (24 k-points, light settings) to 30 s (32 k-points) on 4 vCPUs (Intel Xeon), summing to 1.7 min.", "Our DFT code, PBEsol+U single point (20 atoms, 168 k-points, spin-polarised): 18 s on 16 vCPUs (AMD EPYC).", "Our DFT code, PBEsol+U search for the lowest filling of the orbitals, 2 runs (20 atoms, 12 k-points, spin-polarised, light settings): 15 to 31 s each on 4 vCPUs (Intel Xeon).", "Our DFT code, PBEsol+U relaxation (20 atoms, 32 k-points, spin-polarised, 6 steps): 22 s on 16 vCPUs (Intel Xeon).", "Our DFT code, PBEsol+U single point with band energies, 3 runs (20 atoms, 168 k-points, spin-polarised): from 25 s (bands at 30 k-points) to 1.9 min (bands at 146 k-points) on 16 vCPUs, summing to 2.8 min.", "Our DFT code, PBEsol+U DFPT permittivity and Born charges with their ground state (20 atoms, 108 k-points, further k-points of its own for the field's response, spin-polarised): 3.0 min on 16 vCPUs (AMD EPYC).", "phonopy, phonon spectrum and thermal properties from given force constants (10 atoms): 5 s on 4 vCPUs (AMD EPYC).", "phonopy, phonon density of states from given force constants (10 atoms): 3 s on 4 vCPUs (AMD EPYC).", "Together these used 38 vCPU-hours."]}}